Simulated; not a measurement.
{"formula": "TiRuSb", "space_group": "Pnma", "property": "Bader charges", "method": {"name": "r²SCAN, with Bader's analysis of the density", "program": "our DFT code", "known_error": "In our tests on over 100 crystals, our DFT code's and VASP's mean charges of an element differed by 0.01 e in the median, and by about 0.3 e at most, in perchlorates, where our DFT code's match a calculation with all the electrons."}, "notes": ["A Bader charge is not an oxidation state: in a salt it's usually smaller, and in an alloy it also counts how the atoms share the space.", "Our own script averages the atoms' charges, and gives any maximum of the density on a bond between two like atoms of a non-metal or metalloid to those atoms.", "Electrons between the atoms, as in an electride, count as an atom's unless the density has a maximum there.", "The values leave out spin–orbit coupling."], "caution": "The crystal's structure or ground state is in some doubt; see the notes after the results.", "structure": {"cell": {"a": 6.659, "b": 4.165, "c": 7.67}, "sites": [["Ti", "4c", 0.0246, 0.25, 0.2317], ["Ru", "4c", 0.1225, 0.25, 0.5789], ["Sb", "4c", 0.2321, 0.25, 0.9066]], "relaxed_in": "r²SCAN", "starting_structure": "a guess, made by putting other elements into a known structure and scaling its cell"}, "values": {"mean_charges_e": {"Ti": 1.35, "Ru": -0.87, "Sb": -0.48}, "mean_basin_volumes_Å3": {"Ti": 11.3, "Ru": 18.9, "Sb": 23.0}}, "ground_state": {"method": "r²SCAN", "program": "our DFT code", "energy_above_hull_meV_per_atom": 179, "magnetic_order": "none"}, "notes_on_the_results": {"notes": ["The remaining notes are on the crystal's structure and ground state.", "Another structure of this formula, one from the Materials Project in space group F-43m, lies 87 meV per atom below the crystal."]}, "run_times": {"this_property": ["Our DFT code, r²SCAN single point with Bader charges (12 atoms, 420 k-points): 17 s on 16 vCPUs (AMD EPYC)."]}}